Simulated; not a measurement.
{"material": "amorphous Ga₀.₈Hf₀.₂O₁.₃₇N₀.₁₅ on GaN", "family": "amorphous insulators on GaN and silicon carbide", "design": {"channel": "GaN", "host": "Ga", "guest": "Hf", "share": 0.2, "nitrogen": 0.1}, "what": "one cell of amorphous Ga₀.₈Hf₀.₂O₁.₃₇N₀.₁₅", "formula": "Ga37Hf9N7O63", "method": "Quenched from the melt with the learned potential PET-MAD, which also gave the vibrations, and relaxed with its cell in r²SCAN (our DFT code). The gap with vibrations is from one snapshot, so its difference from the gap at rest is noisy. A gap is at Γ. It passes over one filled level for every 20 anions, and up to as many empty ones that are spread over fewer than ten atoms. The optical permittivity is from r²SCAN in VASP.", "check_against_measurements": {"summary": "Barriers for holes were compared with 18 photoemission values from three groups, mostly of simple oxides on GaN. A change of insulator within one group's values was 0.63 eV off, against 1.03 eV for predicting no change, but among the metal oxides alone it was hardly better than predicting no change. Barriers for electrons failed the same check (1.6 eV off, no better than no change), and oxynitrides, the interface's own dipole and the other properties are unchecked.", "properties": {"barrier for holes": {"bar": "missed, with an error in a change of 0.63 eV, where 0.5 was allowed and predicting no change gives 1.03", "least_change_taken_as_resolved": "0.65 eV"}}, "failed": {"barrier for electrons": "an error in a change of 1.63 eV, against a bar of 0.50 and 1.60 for predicting no change"}}, "known_limit": "Against 12 measured cases on GaN and SiC, ten of this method's conduction edges were within about 0.8 eV, as often high as low. MgO's was about 3 eV too low, and that of an oxide of Al and Ti 1.5 eV too high. So a change in the barrier for electrons between insulators was no better than predicting none.", "caveats": ["By our own rule, a cell is partly crystallised if its cations' strongest Bragg peak is over half a perfect crystal's. Glassy ones have 0.15 to 0.4 of it, and some lie between.", "The hybrid's gaps of these glasses can miss those of real films by about 2 eV either way. Silica's is 9.9 eV against a measured 8.9 (Afanas'ev and Stesmans, 2000), and MgO's barriers on GaN are 2.3 eV for holes and 0.1 for electrons, against a measured 1.2 and 2.8 (Supardan and colleagues, 2019)."], "quench_ps": 14.4, "partly_crystallised": false, "density_g_cm3": 6.157, "optical_permittivity_zz": 3.881, "gap_ev": {"r2scan": 2.99, "hse06": 4.047, "dielectric_dependent_pbe0": 4.853, "dielectric_dependent_pbe0_with_vibrations": 4.612}, "cations": {"Ga": {"anions_around": 4.541, "median_bond_angstrom": 1.909}, "Hf": {"anions_around": 6.333, "median_bond_angstrom": 2.131}}, "largest_force_left_ev_angstrom": 0.047, "structure_from_learned_potential": {"lattice_angstrom": [[11.27, 0.0, 0.0], [0.0, 11.27, 0.0], [0.0, 0.0, 11.27]], "sites_fractional": [["O", 0.5884, 0.0615, 0.0338], ["N", 0.7397, 0.1181, 0.8638], ["O", 0.1584, 0.3327, 0.5187], ["O", 0.3949, 0.4911, 0.0711], ["Ga", 0.1589, 0.1925, 0.4329], ["O", 0.611, 0.4214, 0.1951], ["O", 0.6807, 0.3945, 0.8845], ["Ga", 0.0509, 0.9555, 0.4806], ["Ga", 0.9514, 0.4689, 0.0211], ["Ga", 0.3994, 0.901, 0.7513], ["O", 0.4812, 0.2173, 0.4985], ["Ga", 0.6833, 0.2886, 0.2726], ["Ga", 0.3652, 0.3258, 0.0649], ["O", 0.752, 0.1822, 0.6153], ["Ga", 0.2003, 0.67, 0.3465], ["O", 0.6724, 0.3527, 0.4346], ["Ga", 0.227, 0.5282, 0.1034], ["Ga", 0.6186, 0.7742, 0.8076], ["Ga", 0.2098, 0.8092, 0.1465], ["Ga", 0.9771, 0.6271, 0.485], ["O", 0.2604, 0.5371, 0.2634], ["O", 0.1122, 0.087, 0.5674], ["O", 0.377, 0.7178, 0.62], ["O", 0.828, 0.41, 0.6673], ["Ga", 0.1982, 0.4846, 0.5769], ["Ga", 0.1213, 0.273, 0.674], ["O", 0.0384, 0.8396, 0.5967], ["N", 0.6951, 0.9095, 0.5195], ["O", 0.3142, 0.7783, 0.2833], ["O", 0.528, 0.7578, 0.4376], ["O", 0.3461, 0.4796, 0.6471], ["Ga", 0.358, 0.1303, 0.5728], ["O", 0.1843, 0.8818, 0.4276], ["Hf", 0.9124, 0.8118, 0.2273], ["Hf", 0.468, 0.693, 0.0307], ["N", 0.0547, 0.225, 0.3144], ["Ga", 0.8128, 0.9668, 0.8402], ["Ga", 0.0886, 0.2834, 0.1612], ["N", 0.2841, 0.2219, 0.7023], ["O", 0.7839, 0.0471, 0.1648], ["O", 0.9419, 0.614, 0.8694], ["O", 0.1163, 0.8431, 0.0158], ["O", 0.5113, 0.6395, 0.203], ["O", 0.7222, 0.8373, 0.2664], ["O", 0.8301, 0.2388, 0.3194], ["Ga", 0.5352, 0.921, 0.4956], ["Hf", 0.0684, 0.9949, 0.7485], ["O", 0.9829, 0.4119, 0.1768], ["O", 0.2336, 0.9744, 0.1694], ["O", 0.9944, 0.1898, 0.7377], ["N", 0.303, 0.1151, 0.403], ["Hf", 0.0735, 0.0177, 0.0421], ["Ga", 0.4787, 0.78, 0.2808], ["Ga", 0.9067, 0.7829, 0.7048], ["Hf", 0.1036, 0.702, 0.9096], ["O", 0.9125, 0.632, 0.6363], ["Hf", 0.6152, 0.9836, 0.1915], ["O", 0.4219, 0.9798, 0.5947], ["O", 0.5863, 0.1498, 0.275], ["O", 0.533, 0.23, 0.7333], ["O", 0.3873, 0.2647, 0.9216], ["Ga", 0.9465, 0.5005, 0.748], ["Ga", 0.6936, 0.4228, 0.0465], ["O", 0.203, 0.6602, 0.768], ["Ga", 0.8031, 0.6844, 0.9569], ["O", 0.7493, 0.2806, 0.1006], ["O", 0.9272, 0.3769, 0.8839], ["O", 0.5728, 0.9244, 0.7664], ["N", 0.784, 0.8014, 0.8259], ["O", 0.6915, 0.6147, 0.4821], ["O", 0.806, 0.5401, 0.0507], ["O", 0.2797, 0.6892, 0.0455], ["O", 0.9115, 0.0213, 0.4246], ["O", 0.3982, 0.3034, 0.2265], ["Ga", 0.7406, 0.1376, 0.0319], ["Ga", 0.6066, 0.4943, 0.7844], ["Ga", 0.7978, 0.0338, 0.552], ["Ga", 0.4399, 0.1887, 0.3393], ["O", 0.2338, 0.9032, 0.7151], ["O", 0.4396, 0.5107, 0.425], ["Ga", 0.2868, 0.9632, 0.3275], ["Ga", 0.9446, 0.3564, 0.3325], ["O", 0.0928, 0.5548, 0.0176], ["Ga", 0.9201, 0.1073, 0.2666], ["O", 0.5049, 0.8445, 0.1189], ["Ga", 0.4044, 0.3444, 0.7542], ["O", 0.9944, 0.9652, 0.2075], ["O", 0.0286, 0.8252, 0.808], ["O", 0.8846, 0.7652, 0.0686], ["Ga", 0.3011, 0.1436, 0.8518], ["Hf", 0.4487, 0.4818, 0.2572], ["O", 0.205, 0.3535, 0.0773], ["Ga", 0.2002, 0.7668, 0.6162], ["O", 0.4762, 0.9505, 0.3302], ["N", 0.1492, 0.6297, 0.5021], ["Hf", 0.5152, 0.6068, 0.5457], ["O", 0.4107, 0.0293, 0.8594], ["O", 0.4276, 0.7546, 0.8542], ["O", 0.1646, 0.072, 0.8925], ["O", 0.5964, 0.4395, 0.626], ["Ga", 0.7591, 0.4666, 0.5184], ["O", 0.9993, 0.1697, 0.0899], ["O", 0.5968, 0.6437, 0.7122], ["O", 0.9109, 0.4776, 0.4361], ["Ga", 0.5678, 0.0844, 0.8434], ["Ga", 0.7284, 0.7731, 0.4265], ["Ga", 0.6114, 0.2728, 0.5796], ["O", 0.0871, 0.7309, 0.2392], ["O", 0.9563, 0.0062, 0.9103], ["O", 0.4475, 0.4923, 0.8372], ["Hf", 0.8357, 0.2608, 0.7756], ["O", 0.8937, 0.7365, 0.3963], ["O", 0.0938, 0.4387, 0.7041], ["O", 0.8868, 0.9757, 0.6853], ["O", 0.6282, 0.6692, 0.9525], ["Ga", 0.3634, 0.6195, 0.7608]]}, "structure_after_r2scan": {"lattice_angstrom": [[11.536, 0.068, -0.115], [0.068, 11.051, 0.13], [-0.115, 0.13, 11.2]], "sites_fractional": [["O", 0.5924, 0.0659, 0.0309], ["N", 0.7411, 0.1173, 0.8629], ["O", 0.155, 0.3377, 0.513], ["O", 0.3946, 0.4882, 0.0717], ["Ga", 0.1625, 0.1976, 0.4276], ["O", 0.6157, 0.4287, 0.1955], ["O", 0.6822, 0.3959, 0.8874], ["Ga", 0.0478, 0.9612, 0.4786], ["Ga", 0.9539, 0.4759, 0.0147], ["Ga", 0.3984, 0.8985, 0.7536], ["O", 0.4905, 0.1989, 0.4998], ["Ga", 0.6862, 0.2892, 0.2746], ["Ga", 0.3665, 0.3203, 0.0662], ["O", 0.7506, 0.1824, 0.6161], ["Ga", 0.1995, 0.6618, 0.3457], ["O", 0.6705, 0.3527, 0.4353], ["Ga", 0.2334, 0.5255, 0.1045], ["Ga", 0.6277, 0.775, 0.8051], ["Ga", 0.2051, 0.8102, 0.1485], ["Ga", 0.9792, 0.6269, 0.4855], ["O", 0.2658, 0.533, 0.2658], ["O", 0.1069, 0.094, 0.5642], ["O", 0.3737, 0.713, 0.6141], ["O", 0.8268, 0.4112, 0.666], ["Ga", 0.194, 0.4853, 0.5832], ["Ga", 0.1214, 0.2657, 0.6664], ["O", 0.0391, 0.8439, 0.5973], ["N", 0.6926, 0.9112, 0.5176], ["O", 0.3087, 0.7826, 0.2904], ["O", 0.5253, 0.7603, 0.436], ["O", 0.3397, 0.4728, 0.6505], ["Ga", 0.3594, 0.1275, 0.5729], ["O", 0.1844, 0.887, 0.4391], ["Hf", 0.91, 0.819, 0.2301], ["Hf", 0.4664, 0.7007, 0.0285], ["N", 0.0525, 0.223, 0.3115], ["Ga", 0.817, 0.9669, 0.839], ["Ga", 0.086, 0.2847, 0.1577], ["N", 0.2833, 0.2156, 0.6984], ["O", 0.7874, 0.0418, 0.1648], ["O", 0.9485, 0.611, 0.8758], ["O", 0.1095, 0.8419, 0.0176], ["O", 0.5008, 0.6421, 0.2045], ["O", 0.7207, 0.8373, 0.2668], ["O", 0.833, 0.2435, 0.3222], ["Ga", 0.5352, 0.9233, 0.4963], ["Hf", 0.0687, 0.9947, 0.7464], ["O", 0.9848, 0.4179, 0.1742], ["O", 0.2288, 0.9787, 0.1702], ["O", 0.9953, 0.1879, 0.7346], ["N", 0.3035, 0.1181, 0.4035], ["Hf", 0.0714, 0.0213, 0.0405], ["Ga", 0.4692, 0.785, 0.2804], ["Ga", 0.9092, 0.7854, 0.7021], ["Hf", 0.1107, 0.7008, 0.908], ["O", 0.9183, 0.6324, 0.6371], ["Hf", 0.6185, 0.9836, 0.1919], ["O", 0.4199, 0.9714, 0.5947], ["O", 0.5971, 0.1465, 0.2786], ["O", 0.5299, 0.2262, 0.7378], ["O", 0.3754, 0.2638, 0.9198], ["Ga", 0.9479, 0.498, 0.7495], ["Ga", 0.6966, 0.4265, 0.0482], ["O", 0.2032, 0.6576, 0.7658], ["Ga", 0.8052, 0.6892, 0.9588], ["O", 0.7479, 0.2796, 0.1047], ["O", 0.9266, 0.3745, 0.8835], ["O", 0.5723, 0.9251, 0.7698], ["N", 0.7888, 0.7993, 0.8215], ["O", 0.6907, 0.615, 0.4839], ["O", 0.8085, 0.5425, 0.0484], ["O", 0.2802, 0.6939, 0.0484], ["O", 0.9066, 0.0188, 0.4214], ["O", 0.4127, 0.2945, 0.2252], ["Ga", 0.7439, 0.1383, 0.0302], ["Ga", 0.6017, 0.4902, 0.7841], ["Ga", 0.7951, 0.0344, 0.5484], ["Ga", 0.4482, 0.1717, 0.3397], ["O", 0.233, 0.9056, 0.7143], ["O", 0.4448, 0.5059, 0.4265], ["Ga", 0.2803, 0.9648, 0.3307], ["Ga", 0.9471, 0.3595, 0.3296], ["O", 0.1011, 0.5497, 0.0166], ["Ga", 0.9193, 0.1104, 0.2652], ["O", 0.5003, 0.8518, 0.1208], ["Ga", 0.4003, 0.3398, 0.7559], ["O", 0.9992, 0.9692, 0.2105], ["O", 0.0279, 0.8239, 0.8082], ["O", 0.8771, 0.7754, 0.0724], ["Ga", 0.2996, 0.1355, 0.8508], ["Hf", 0.4542, 0.4772, 0.2585], ["O", 0.2111, 0.347, 0.0883], ["Ga", 0.2022, 0.7754, 0.6041], ["O", 0.4739, 0.961, 0.329], ["N", 0.1465, 0.6305, 0.5012], ["Hf", 0.5152, 0.6072, 0.545], ["O", 0.4117, 0.0236, 0.8642], ["O", 0.418, 0.7529, 0.8525], ["O", 0.1642, 0.0703, 0.8922], ["O", 0.5898, 0.4366, 0.6271], ["Ga", 0.7624, 0.4646, 0.5137], ["O", 0.995, 0.1756, 0.0833], ["O", 0.5952, 0.6452, 0.7129], ["O", 0.9104, 0.4791, 0.4343], ["Ga", 0.5681, 0.0824, 0.8481], ["Ga", 0.7287, 0.7729, 0.427], ["Ga", 0.6094, 0.2714, 0.5819], ["O", 0.0854, 0.7322, 0.2427], ["O", 0.9579, 0.0083, 0.9067], ["O", 0.4488, 0.4902, 0.8374], ["Hf", 0.8402, 0.2566, 0.774], ["O", 0.8918, 0.7395, 0.3991], ["O", 0.0905, 0.4326, 0.704], ["O", 0.8861, 0.9743, 0.682], ["O", 0.6268, 0.6847, 0.9574], ["Ga", 0.3595, 0.6165, 0.7583]]}, "run_times": ["r²SCAN and HSE06 on the channel's crystal in our DFT code (4 atoms): 11 s on 16 vCPUs (Intel Xeon).", "melt, quench and vibrations of the glass with PET-MAD, 6 runs (116 atoms): 2,248 to 2,426 s each on 4 vCPUs (AMD EPYC).", "r²SCAN relaxation of the glass in our DFT code, 6 runs (116 atoms): 146 to 1,427 s each on 16 vCPUs (AMD EPYC, Intel Xeon).", "levels of the glass in our DFT code, once with HSE06 and twice with dielectric-dependent PBE0, 6 runs (116 atoms): 472 to 779 s each on 16 vCPUs (AMD EPYC, Intel Xeon).", "melt and quench of the insulator on the channel with PET-MAD, 10 runs (303 atoms): 1,149 to 3,155 s each on 16 vCPUs (AMD EPYC, Intel Xeon).", "r²SCAN relaxation of the stack in our DFT code, 10 runs (393 atoms): 376 to 1,009 s each on 16 vCPUs (AMD EPYC, Intel Xeon)."]}